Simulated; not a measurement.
{"formula": "InCrSn2Cl8", "space_group": "P-1", "property": "relaxed structure and formation energy", "method": {"name": "r²SCAN+U+rVV10 (U = 1 eV on Cr)", "program": "dft", "known_error": "On oxides and halides with a U in our tests, it missed measured formation enthalpies by 0.03 eV per atom and volumes by 2% on average. Its competing phases and elements may have used any of our builds. Put on one zero, their energies agreed within 0.13 meV per atom in nine of ten, but about one magnetic run in fifty ended in another state."}, "notes": ["A learned potential took the relaxation's first steps, and DFT finished it. No distortion of lower symmetry was looked for, except any that an order of spins or orbitals brings, so the crystal may be unstable against one.", "The values with spin–orbit coupling rest on a further run, with no atom moved and the spins started along c. All the others leave it out.", "The hull is built from a list of measured and predicted phases of these elements, in the same method. Most of those were relaxed by a learned potential and then loosely by DFT, which in a few left the potential's cell as it was.", "The energies of the metals with a U, and of O₂, F₂ and Cl₂, each have a shift that is fitted to measured formation enthalpies.", "A label such as Cl1 counts that element's sites, in the structure's order.", "The formation energy is relative to fcc In, Cr's fitted energy, grey Sn and Cl₂'s fitted energy.", "Our list of phases has no other structure of this formula, so none was compared.", "In our tests on five chlorides and bromides, the gap in r²SCAN with a U was up to 1.5 eV too narrow.", "r²SCAN+U+rVV10 can choose the wrong magnetic order, or give one to a crystal that really has none."], "caution": "Some of these results are doubtful; see the notes after them.", "values": {"formation_energy_eV_per_atom": -1.176, "energy_above_hull_meV_per_atom": 49, "band_gap_eV": 1.85, "gap_is_direct": false, "least_direct_gap_eV": 1.91, "density_g_per_cm3": 3.62, "volume_Å3_per_atom": 26.29, "magnetic_order": "ferromagnetic", "kind_of_order_is_decided_in_this_method": false, "net_moment_μB_per_formula_unit": 3.0, "formation_energy_with_spin_orbit_eV_per_atom": -1.169, "band_gap_with_spin_orbit_eV": 1.85, "dimensions_of_bonding": 3, "is_polar": false, "nearest_neighbours_Å": {"Cr–Cl": 2.34, "Sn–Cl": 2.61, "In–Cl": 3.08}, "neighbours": {"In": "8 Cl at 3.08 to 3.61 Å [2 more Cl at 3.80 Å]", "Cr": "6 Cl (4 at 2.34 and 2 at 2.39 Å) [CrCl₆ octahedron, angles 86 to 94°]", "Sn": "5 Cl at 2.61 to 3.13 Å [1 more Cl at 3.32 Å]", "Cl1 and Cl4": "1 Cr at 2.34 to 2.39 Å, 1 Sn at 2.73 to 2.82 Å (Cr–Cl–Sn 87 to 89°) and 1 In at 3.31 to 3.61 Å", "Cl2": "1 Cr at 2.34 Å, 1 In at 3.08 Å and 1 Sn at 3.13 Å", "Cl3": "2 Sn at 2.61 and 2.78 Å (104° apart) and 1 In at 3.45 Å"}, "shortest_distances_of_other_pairs_Å": {"Cr–Sn": 3.58}, "lowest_mixture_of_other_formulas": [{"formula": "SnCl2", "space_group": "Pnma", "share_of_atoms": 0.375, "formation_energy_eV_per_atom": -1.144, "structure_is_from": "the Materials Project"}, {"formula": "InCl3", "space_group": "C2/m", "share_of_atoms": 0.333, "formation_energy_eV_per_atom": -1.377, "structure_is_by_analogy": true}, {"formula": "CrCl2", "space_group": "Pnnm", "share_of_atoms": 0.25, "formation_energy_eV_per_atom": -1.346, "structure_is_from": "the Materials Project"}, {"formula": "Sn", "share_of_atoms": 0.042}], "energy_above_that_mixture_meV_per_atom": 49}, "structure": {"cell": {"a": 6.346, "b": 6.501, "c": 8.179, "alpha": 89.26, "beta": 70.99, "gamma": 97.8}, "sites": [["In", "1a", 0, 0, 0], ["Cr", "1b", 0, 0, 0.5], ["Sn", "2i", 0.3593, 0.4599, 0.2733], ["Cl", "2i", 0.1013, 0.7115, 0.6142], ["Cl", "2i", 0.21, 0.2179, 0.6351], ["Cl", "2i", 0.2526, 0.5634, 0.0046], ["Cl", "2i", 0.3261, 0.0401, 0.245]], "relaxed_in": "r²SCAN+U+rVV10 (U = 1 eV on Cr)", "before_relaxation": {"source": "a calculated one from the Alexandria database", "space_group": "P-1", "cell": {"a": 6.209, "b": 7.444, "c": 8.598, "alpha": 75.18, "beta": 74.03, "gamma": 86.73}, "sites": [["In", "1a", 0, 0, 0], ["Cr", "1b", 0, 0, 0.5], ["Sn", "2i", 0.4571, 0.3878, 0.2695], ["Cl", "2i", 0.1834, 0.7188, 0.5898], ["Cl", "2i", 0.1957, 0.1654, 0.6164], ["Cl", "2i", 0.253, 0.6239, 0.0146], ["Cl", "2i", 0.2938, 0.0769, 0.2452]]}}, "notes_on_the_results": {"notes": ["Another state ties with parallel spins, which are shown by convention.", "The lowest orders that were compared lie within 1 meV per magnetic atom of each other, so in this method the crystal would order only below about 10 K, if at all, unless other pairs of spins couple more strongly.", "The crystal's relaxation moved far from the starting structure.", "Through its 8 Cl, In shares faces with 2 Cr, edges with 2 Sn, and corners with 6 Sn. Through its 6 Cl, Cr shares faces with 2 In and 2 Sn. Through its 5 Cl, Sn shares a face with 1 Cr, edges with 1 In and 1 Sn, and corners with 3 In.", "The magnetic order is undecided, since the lowest states are too close to rank with confidence.", "The gap depends on the order: in r²SCAN+U+rVV10 and on the same k-points, another state, with opposed spins and no net moment, has a gap that is 0.08 eV wider.", "Occupations of the d shells' natural orbitals, out of 1 for each spin, with U = 1 eV on Cr: Cr, majority 0.99 × 2, 0.98, 0.39, 0.36 and minority 0.27, 0.25, 0.09, 0.08, 0.07.", "The band gap runs from the top of the valence bands at the zone-boundary point k = (0, 0.5, 0.5) in the minority spin to the bottom of the conduction bands at the zone-boundary point k = (0.5, 0, 0.5) in the other. The least direct gap within one spin lies at the zone-boundary point k = (0.5, 0, 0.5). Here k is in the reciprocal axes of the conventional cell."]}, "run_times": {"relaxation_and_ground_state": ["The learned potential PET-OMat, first guess at the structure, which DFT may not use (12 atoms): 7 s on 4 vCPUs (Intel Xeon).", "r²SCAN+U+rVV10 single point, 15 runs (spin-polarised): from 6 s (12 atoms, 3×3×3 k-mesh, light settings) to 27 s (24 atoms, 24 k-points, light settings) on 16 vCPUs (Intel Xeon), summing to 3.6 min.", "r²SCAN+U+rVV10 single point, 6 runs (12 atoms, light settings): from 16 s to 26 s (both of those: 24 k-points, spin-polarised) on 4 vCPUs (Intel Xeon), summing to 2.1 min.", "r²SCAN+U+rVV10 relaxation, 4 runs (spin-polarised): from 13 s (12 atoms, 36 k-points, 2 steps) to 56 s (12 atoms, 36 k-points, 13 steps) on 16 vCPUs (Intel Xeon), summing to 2.3 min.", "r²SCAN+U+rVV10 single point with band energies, 5 runs (12 atoms, spin-polarised): from 6 s (3×3×3 k-mesh, bands at 17 k-points) to 60 s (144 k-points, bands at 15 k-points) on 16 vCPUs (Intel Xeon), summing to 2.9 min.", "r²SCAN+U+rVV10+SOC single point with band energies (12 atoms, 3×3×3 k-mesh, bands at 17 k-points): 34 s on 16 vCPUs (Intel Xeon).", "Together these used 2.6 vCPU-hours."]}}